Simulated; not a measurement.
{"formula": "MnWO4", "space_group": "P2/c", "property": "how the gap and the moments change with volume and pressure", "method": {"name": "a calculation under pressure, starting from the crystal as relaxed in BLYP", "program": "our DFT code", "run_in": "BLYP", "as_run": ["Our DFT code calculated the response to pressure, in BLYP."], "in_general": "The crystal is held at 2% less and more volume, or 1% if its gap is narrow, with its shape and atoms relaxed, in the ground state's own method and magnetic order. The gap is that method's own, and not a hybrid's. No slope counts where the two sides differ widely, as when another band edge or spin state takes over. Our DFT code or VASP gives each cell's forces, stress, moments and levels. Our DFT code relaxes the atoms, and our own scripts do so for VASP, whose stress they correct for its cutoff. They also choose the cells and take differences."}, "notes": ["Our DFT code calculated the response to pressure, in BLYP."], "values": {"gap's_slope_with_the_logarithm_of_the_volume_in_eV": 4.07, "gap's_slope_with_pressure_in_meV_per_GPa": -38.7, "least_direct_gap's_slope_with_the_logarithm_of_the_volume_in_eV": 4.51, "growth_of_the_moments_for_1%_more_volume_in_%": 0.28, "bulk_modulus_under_hydrostatic_pressure_in_GPa": 105}, "structure": {"cell": {"a": 4.835, "b": 5.896, "c": 5.066, "beta": 91.07}, "sites": [["Mn", "2e", 0, 0.1785, 0.25], ["W", "2f", 0.5, 0.6775, 0.25], ["O", "4g", 0.2453, 0.1308, 0.6013], ["O", "4g", 0.2878, 0.3925, 0.0607]], "relaxed_in": "BLYP", "starting_structure": "a measured one from the Crystallography Open Database"}, "notes_on_the_results": {"notes": ["Under pressure: with 2% less and more volume (steps of 0.02 in ln V), and the shape and atoms relaxed, in the same magnetic order, the pressure changes by +2.27 and −1.94 GPa, which is a bulk modulus of 105 GPa. Each 1% of volume changes a by 0.36%, b by 0.50% and c by 0.14%.", "The BLYP gap changes by −82 meV when squeezed and by +81 meV when stretched, so dE/d ln V is 4.07 eV and dE/dP is −38.7 meV per GPa.", "The least direct gap changes by −90 meV when squeezed and by +90 meV when stretched, so its dE/d ln V is 4.51 eV and its dE/dP is −42.9 meV per GPa.", "The integral of the spin density's size, which is 0.78 μB per atom, changes by −0.59% when squeezed and by +0.53% when stretched, so d ln m/d ln V is 0.28."]}, "run_times": {"this_calculation": ["Our DFT code, BLYP relaxation in a fixed cell, 9 runs (48 atoms, 96 k-points, spin-polarised): from 2.4 min (3 steps) to 11 min (8 steps) on 16 vCPUs, summing to 49 min.", "Our DFT code, BLYP single point with band energies, 3 runs (48 atoms, 96 k-points, spin-polarised): from 92 s (bands at 34 k-points) to 2.8 min (bands at 33 k-points) on 16 vCPUs (Intel Xeon), summing to 6.5 min.", "Together these used 15 vCPU-hours."]}}